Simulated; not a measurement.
{"property": "core-level binding energies and their shifts (XPS)", "surface": "Si(100)-(2×1), with one Cl on each dimer atom", "species": "Ti(OMe)4 (tetramethoxotitanium), after a reaction on the surface. It has become C4H12ClO4Ti (with Cl from the slab, bonded to the surface's Si). Within the slab 1 Si–Cl bond opened.", "structure_from": "r²SCAN+rVV10 in our DFT code relaxed it, after a search with a learned potential. That search was for the whole adsorbate and met this product on the way, so other products may lie lower, and the barrier to it wasn't calculated. In that functional it lies at -0.83 eV from the clean slab and the free adsorbate.", "series": ["Core levels of the products of the adsorption of compounds of Ti on Si(100)-(2×1), with one Cl on each dimer atom, changing the ligands", "Core levels of the products of the adsorption of Ti(OMe)4 on Si(100), changing how the surface is ended"], "slab": "The slab was cut from the bulk crystal, with 7 atomic layers and an H-capped back. The lowest 2 layers and their H are held. Here its cell has 56 Si, 28 H, 8 Cl, Ti, 4 C and 4 O in all, on 1.18 nm², which makes 0.85 of the added species per nm².", "definition": "A binding energy is the energy that takes one electron out of that atom's core shell, with the other electrons relaxed and the nuclei held, as in the main line of an X-ray photoelectron spectrum (XPS). It counts from the clean face's vacuum level, with the substrate's own lines held where they are on the clean face, as spectra are aligned in practice. A measured spectrum counts from the sample's Fermi level, and so lies several eV lower, so it's the distances between the lines here, the substrate's included, that compare with one. A shift is this line less the other, so that a positive one is a higher binding energy. Its initial-state part is the change in the depth of the shell's Kohn–Sham level without a hole, and its final-state part is the rest, which is negative where the hole is better screened. Satellites, multiplets and vibrations are left out.", "method": "Plane-wave PAW DFT in VASP 6.6.1, in r²SCAN, HSE06 and PBEsol, all on that one structure, with a cutoff of 450 eV, real-space projectors, Gaussian smearing of 0.05 eV, a shifted 2×2 mesh, and the Coulomb kernel cut off across the vacuum. The PAW files are Si_GW, H, Cl_GW, Ti_sv, C and O. Each energy is the difference of two self-consistent total energies, with and without the hole (ΔSCF). The hole is spherical and has no spin, and the rest of the core is frozen. The runs have no spin. The electron leaves the slab. Our own classical correction turns the thin slab, with a hole in every cell, into a thick solid with one hole. It treats the hole as a charge in a layered dielectric (after Komsa and Pasquarello, Phys. Rev. Lett. 110, 095505, 2013), whose permittivity is the slab's own answer to a field in r²SCAN. With a hole the bands' fillings are held, with few or no empty bands, so VASP's warnings of too few bands and of their order are expected. The energy is minimised until a step gains under 3 meV, or for at most 16 steps (twice, if those still gain over 30), in PBEsol from the ground state's orbitals, and then in each other functional from the last one's. That aims at the state which grows out of the ground state, though where the hole pulls an empty level down, electrons can drift into it. HSE06 took one point of that mesh, plus r²SCAN's change from there to the whole mesh. Charges are Bader's, from critic2, and count the hole's own. They're only a rough guide to a shift, since a hole makes its atom's basin swell, and the border between two atoms of one element moves easily. So a species' gain of Bader electrons overstates what the hole draws from the slab, most of all where its atom is bonded to the surface. A bond here is a distance within about 0.4 Å of the sum of two covalent radii.", "scale": "The calculation gives only differences, so each functional is made to match one measured line of each element, which no shift depends on: Ti 2p3/2 at 453.8 eV from the Fermi level in titanium (as given by the X-Ray Data Booklet), with HSE06 made to match r²SCAN on TiCl4 gas instead; O 1s at 539.9 eV in H2O gas (as given by Ozaki et al., 2016); C 1s at 290.84 eV in CH4 gas (as given by Wang and Chong, 2025); Si 2p3/2 at 107.1 eV in SiH4 gas (our estimate from the 107.3 eV that Ozaki et al., 2016 give for Si 2p, which we take for the doublet's centre); Cl 2p3/2 at 207.39 eV in HCl gas (as given by Beach, 1985). ", "known_errors": "Our lab check was on bare and ended faces of Si, Ge, diamond and SiC, small organic molecules on Si and Ge, and bare III–V faces. r²SCAN missed 31 measured shifts between two lines of one element in one sample by 0.12 eV on average, or 25% of their mean size (HSE06 by 0.12 eV and PBEsol by 0.14 eV), and by 0.6 at most, and had the right sign in 24 of the 25 of 0.2 eV or more. It missed 6 distances between lines of unlike elements by 0.17 eV on average, or 0.06% (HSE06 by 0.16 eV and PBEsol by 0.24 eV), and by 0.3 at most. In a change of those from one species or surface to another it missed by 0.23 eV, or 25% of the changes' mean size. That met our own marks. It had no case like this one, with such a species on this sort of substrate, so these values' errors may be larger. A transition metal's own line in a compound is less sure: r²SCAN missed 6 measured shifts of Ti, Cr, Fe and Co between gases by 0.45 eV on average, or 18% (HSE06 by 0.30 eV). The scale of Ti is set in a metallic crystal, and carries over to other materials less well. On such scales r²SCAN's binding energies of gases were off from measurements by -0.1 to +0.1 eV for Sn, -1.2 to -0.3 eV for Ti, -1.1 to -0.3 eV for Cr, +0.3 to +0.4 eV for Fe and +0.2 to +0.9 eV for Co (at most 0.3%), and no other element was tested. A distance between such a line and another element's has that error too, and shifts between like compounds should be surer. On the molecules by which we chose the PAW files, r²SCAN's shifts differed on average from those of all-electron PySCF, whose whole core relaxes, by 0.09 eV for Ti (3%; 3 molecules; 0.10 eV in the final-state part alone), 0.03 eV for O (2%; 8 molecules; 0.05 eV in the final-state part alone), 0.05 eV for C (1%; 10 molecules; 0.03 eV in the final-state part alone), 0.18 eV for Si (7%; 6 molecules; 0.11 eV in the final-state part alone) and 0.09 eV for Cl (3%; 7 molecules; 0.03 eV in the final-state part alone). In tests on a few insulators and semiconductors, a line moved by 0.03 eV on average and 0.16 at most with the holes twice as far apart, at the same coverage (21 holes, in PBEsol); by 0.03 eV on average and 0.10 at most with a thicker slab (9 holes, in PBEsol); by 0.01 eV on average and 0.08 at most with a finer k-mesh (15 holes, in PBEsol); by 0.03 eV on average and 0.13 at most with a cutoff of 600 eV and exact projectors (9 holes, in r²SCAN). No shift of a surface species from a free molecule was checked against measurements, and such a one also has the error of the face's vacuum level. The lines are for this coverage, and include the field of the species in the other cells. In three PBEsol tests outside metals, a quarter of the coverage moved a line by 0.14 to 0.37 eV, or 14 to 27% of the species' change to the vacuum level. A line also depends on its structure: bonds 0.02 Å shorter moved one molecule's Hf 4f by 0.22 eV.", "substrate": {"about": "Its own lines are of a hole on one atom near the clean slab's middle, which is only 6 Å under its outermost atoms, moved by their initial-state shifts to the mean of that element's atoms there.", "binding_energy_eV": {"Si 2p3/2": {"r²SCAN": 104.93, "HSE06": 105.07, "PBEsol": 105.01}}, "standard_deviation_of_those_atoms'_levels_in_r²SCAN_eV": {"Si": 0.14}, "electronic_permittivity_in_the_slab's_middle_in_r²SCAN": 11.7, "change_of_the_vacuum_level_from_the_clean_face's_in_r²SCAN_eV": -1.14}, "lines": [{"line": "Ti 2p3/2", "atom": "Ti1", "which_is": "Ti in C4H12O4Ti, bonded to 4 O, and to Cl of the surface", "atoms_like_it_with_itself": 1, "bond_lengths_ang": {"O": [1.77, 1.79, 1.81, 2.29], "surface Cl": [2.37]}, "height_over_the_clean_face's_outermost_heavy_atom_ang": 1.2, "rerun": "So r²SCAN and HSE06 were run again from r²SCAN's own ground state, which stops sooner, with less of that transfer, and those are the values here. Where a transfer is real, the first value may be the better one. PBEsol's correction for the images takes the new dipole too. At first r²SCAN gave 462.61 eV.", "doubt": "Its energy was slow to settle, probably as electrons drifted into a level that the hole pulls down. So every functional's value may include some or all of that transfer, and a measured line may be split, or lie higher. ", "binding_energy_eV": {"r²SCAN": 462.75, "HSE06": 462.9, "PBEsol": 462.33}, "shifts": [{"from": "free Ti(OMe)4's Ti bonded to 4 O", "eV": {"r²SCAN": 0.1, "HSE06": 0.07, "PBEsol": 0.01}, "initial-state_part_in_r²SCAN_eV": 1.72, "final-state_part_in_r²SCAN_eV": -1.62}], "in_r²SCAN": {"bader_charge_without_and_with_the_hole_e": [2.21, 1.97], "species'_gain_of_bader_electrons_with_the_hole": 0.41, "correction_for_the_hole's_images_already_included_eV": 3.13}}, {"line": "O 1s", "atom": "O2", "which_is": "O in C4H12O4Ti, bonded to C and Ti, and to Si of the surface", "atoms_like_it_with_itself": 1, "bond_lengths_ang": {"C": [1.46], "Ti": [2.29], "surface Si": [1.69]}, "height_over_the_clean_face's_outermost_heavy_atom_ang": -0.2, "binding_energy_eV": {"r²SCAN": 537.81, "HSE06": 537.82, "PBEsol": 537.79}, "shifts": [{"from": "free Ti(OMe)4's O bonded to C and Ti", "eV": {"r²SCAN": 0.91, "HSE06": 0.91, "PBEsol": 0.8}, "initial-state_part_in_r²SCAN_eV": 2.41, "final-state_part_in_r²SCAN_eV": -1.5}], "in_r²SCAN": {"bader_charge_without_and_with_the_hole_e": [-1.39, -0.83], "species'_gain_of_bader_electrons_with_the_hole": 0.2, "correction_for_the_hole's_images_already_included_eV": 2.85}}, {"line": "C 1s", "atom": "C3", "which_is": "C in C4H12O4Ti, bonded to 3 H and O", "atoms_like_it_with_itself": 4, "bond_lengths_ang": {"H": [1.09, 1.09, 1.1], "O": [1.4]}, "height_over_the_clean_face's_outermost_heavy_atom_ang": 2.9, "binding_energy_eV": {"r²SCAN": 291.86, "HSE06": 291.87, "PBEsol": 291.76}, "shifts": [{"from": "free Ti(OMe)4's C bonded to 3 H and O", "eV": {"r²SCAN": -0.09, "HSE06": -0.12, "PBEsol": -0.14}, "initial-state_part_in_r²SCAN_eV": 1.07, "final-state_part_in_r²SCAN_eV": -1.16}], "in_r²SCAN": {"bader_charge_without_and_with_the_hole_e": [0.48, -0.54], "species'_gain_of_bader_electrons_with_the_hole": 0.14, "range_of_the_like_atoms'_initial-state_shifts_from_this_one_eV": [-0.12, 0.24], "correction_for_the_hole's_images_already_included_eV": 3.44}}, {"line": "O 1s", "atom": "O4", "which_is": "O in C4H12O4Ti, bonded to C and Ti", "atoms_like_it_with_itself": 2, "bond_lengths_ang": {"C": [1.4], "Ti": [1.81]}, "height_over_the_clean_face's_outermost_heavy_atom_ang": 1.8, "binding_energy_eV": {"r²SCAN": 536.5, "HSE06": 536.49, "PBEsol": 536.56}, "shifts": [{"from": "free Ti(OMe)4's O bonded to C and Ti", "eV": {"r²SCAN": -0.4, "HSE06": -0.42, "PBEsol": -0.44}, "initial-state_part_in_r²SCAN_eV": 1.03, "final-state_part_in_r²SCAN_eV": -1.43}], "in_r²SCAN": {"bader_charge_without_and_with_the_hole_e": [-1.13, -0.69], "species'_gain_of_bader_electrons_with_the_hole": 0.2, "range_of_the_like_atoms'_initial-state_shifts_from_this_one_eV": [0.0, 0.23], "correction_for_the_hole's_images_already_included_eV": 3.23}}, {"line": "O 1s", "atom": "O5", "which_is": "O in C4H12O4Ti, bonded to C and Ti", "atoms_like_it_with_itself": 1, "bond_lengths_ang": {"C": [1.4], "Ti": [1.77]}, "height_over_the_clean_face's_outermost_heavy_atom_ang": 2.2, "binding_energy_eV": {"r²SCAN": 537.06, "HSE06": 537.03, "PBEsol": 537.15}, "shifts": [{"from": "free Ti(OMe)4's O bonded to C and Ti", "eV": {"r²SCAN": 0.16, "HSE06": 0.12, "PBEsol": 0.15}, "initial-state_part_in_r²SCAN_eV": 1.64, "final-state_part_in_r²SCAN_eV": -1.48}], "in_r²SCAN": {"bader_charge_without_and_with_the_hole_e": [-1.12, -0.68], "species'_gain_of_bader_electrons_with_the_hole": 0.2, "correction_for_the_hole's_images_already_included_eV": 3.23}}, {"line": "Si 2p3/2", "atom": "Si6", "which_is": "surface Si bonded to 3 Si, and to O of the species", "atoms_like_it_with_itself": 1, "bond_lengths_ang": {"Si": [2.36, 2.38, 2.42], "species O": [1.69]}, "height_over_the_clean_face's_outermost_heavy_atom_ang": -1.8, "binding_energy_eV": {"r²SCAN": 105.93, "HSE06": 106.1, "PBEsol": 105.91}, "shifts": [{"from": "the substrate's own line", "eV": {"r²SCAN": 1.01, "HSE06": 1.03, "PBEsol": 0.9}, "initial-state_part_in_r²SCAN_eV": 0.73, "final-state_part_in_r²SCAN_eV": 0.28}], "in_r²SCAN": {"bader_charge_without_and_with_the_hole_e": [0.91, -0.23], "correction_for_the_hole's_images_already_included_eV": 2.63}}, {"line": "Cl 2p3/2", "atom": "Cl7", "which_is": "surface Cl bonded to Ti of the species", "atoms_like_it_with_itself": 1, "bond_lengths_ang": {"species Ti": [2.37]}, "height_over_the_clean_face's_outermost_heavy_atom_ang": -0.8, "binding_energy_eV": {"r²SCAN": 203.53, "HSE06": 203.58, "PBEsol": 203.53}, "in_r²SCAN": {"bader_charge_without_and_with_the_hole_e": [-0.67, -0.03], "correction_for_the_hole's_images_already_included_eV": 2.83}}], "agreement_of_the_functionals": {"shifts_whose_sign_they_agree_on": 4, "shifts_whose_sign_they_disagree_on": 0, "other_shifts_within_0.1_eV_of_zero_in_one_or_more": 2, "their_mean_span": "0.08 eV, or 17% of the shifts' mean size"}, "clean_face's_top_atoms'_binding_energies_in_r²SCAN_eV": ["Cl bonded to Si, 0.0 Å deep: 204.56", "Si bonded to Cl and 3 Si, 1.9 Å deep: 105.80", "Si bonded to 4 Si, 3.2 Å deep: 104.85"], "structure": {"about": "In Å, with z along the outward normal. The atoms with lines are numbered, and the rest of the species and the slab's nearest atoms follow.", "cell_ang": [[10.872, 0.0, 0.0], [0.0, 10.872, 0.0], [0.0, 0.0, 25.0]], "atoms": ["Ti1 0.00 0.00 0.00", "O2 -0.15 -1.77 -1.44", "C3 -2.44 -0.19 1.70", "O4 1.40 -0.98 0.60", "O5 0.25 1.48 0.93", "Si6 0.17 -2.00 -3.08", "Cl7 -0.45 1.04 -2.08", "C 2.42 -0.81 1.55", "H 2.06 -0.25 2.42", "H 2.77 -1.79 1.88", "H 3.27 -0.27 1.11", "C 0.80 2.63 1.50", "H 0.01 3.34 1.75", "H 1.49 3.11 0.79", "H 1.35 2.37 2.40", "C -0.40 -2.97 -0.64", "H -0.42 -3.85 -1.28", "H -1.36 -2.84 -0.16", "H 0.40 -3.06 0.09", "O -1.52 -0.61 0.73", "H -3.46 -0.31 1.31", "H -2.28 0.86 1.96", "H -2.33 -0.80 2.60", "Si 1.03 -0.16 -4.28", "Si -1.66 -2.84 -4.34", "Si 1.89 -3.71 -3.21", "Cl -3.40 -4.23 -1.34", "Cl -0.49 4.26 -1.16", "Cl 2.57 -4.26 -1.33", "Cl 2.74 1.33 -1.21", "Cl -3.56 1.40 -1.14", "Si -2.67 -4.65 -3.23", "Si -1.83 2.68 -4.32", "Si -0.94 4.54 -3.16", "Cl 5.04 -1.49 -1.27", "Si -3.70 1.81 -3.15", "Si -0.39 1.26 -5.58", "Si 2.31 -1.42 -5.85", "Si -0.39 -4.15 -5.85", "Si 2.91 0.76 -3.20"]}, "run_times": ["the ground state of a slab in VASP, in PBEsol and then r²SCAN, with its answer to a field (101 atoms): 808 s on 16 vCPUs (AMD EPYC).", "the ground state of a slab in VASP, in PBEsol and then r²SCAN and then HSE06 (101 atoms): 661 s on 16 vCPUs (AMD EPYC).", "a core hole of a slab in VASP, in PBEsol and then r²SCAN, 7 runs (101 atoms): 299 to 410 s each on 16 vCPUs (AMD EPYC).", "a core hole of a slab in VASP, in PBEsol and then r²SCAN and then HSE06, 7 runs (101 atoms): 548 to 700 s each on 16 vCPUs (AMD EPYC, Intel Xeon).", "a core hole of a slab in VASP, in r²SCAN (101 atoms): 568 s on 16 vCPUs (AMD EPYC).", "a core hole of a slab in VASP, in r²SCAN and then HSE06 (101 atoms): 943 s on 16 vCPUs (AMD EPYC)."]}